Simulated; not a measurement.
{"formula": "SrHf(PO4)2", "space_group": "C2/m", "property": "lattice thermal conductivity", "of": {"temperature_K": 300}, "method": {"name": "harmonic phonons by finite displacements in r²SCAN", "program": "Our DFT code for the forces and phonopy 4.13 for the interpolation, with our own scripts for the force constants and sums", "known_error": "In our tests of r²SCAN, 11 of 136 crystals with a measured structure had an imaginary mode, and in 7 crystals whose lowest mode was at 20i to 73i cm⁻¹, VASP's lay within 9 cm⁻¹ of it."}, "notes": ["Wavevectors q are in the reciprocal axes of the conventional cell.", "The values leave out spin–orbit coupling.", "The remaining notes are on the crystal's structure and ground state.", "The gap in r²SCAN is typically 20 to 30% too narrow, by our tests."], "caution": "Some of these results are doubtful; see the notes after them.", "values": {"conductivity_W_per_m_K": null}, "structure": {"cell": {"a": 8.315, "b": 5.318, "c": 7.528, "beta": 92.39}, "sites": [["Sr", "2a", 0, 0, 0], ["Hf", "2c", 0, 0, 0.5], ["P", "4i", 0.3636, 0, 0.7277], ["O", "4i", 0.2358, 0, 0.575], ["O", "4i", 0.2985, 0, 0.9111], ["O", "8j", 0.0304, 0.2625, 0.2977]], "relaxed_in": "r²SCAN", "starting_structure": "a calculated one, made by putting other elements into a structure from the Materials Project or the Crystallography Open Database and relaxing it with the learned potential PET-OMat"}, "ground_state": {"method": "r²SCAN", "program": "our DFT code", "energy_above_hull_meV_per_atom": 9, "magnetic_order": "none"}, "notes_on_the_results": {"notes": ["No conductivity was calculated, since the Boltzmann equation needs every phonon to be real.", "There are imaginary modes at 5 of the 6 wavevectors that were calculated. The lowest calculated mode is 56i cm⁻¹ at q = (1, 0, 1/2). It has 68% of its kinetic energy on Sr and 30% on O, and moves the atoms mostly along b. Sr moves furthest. So the crystal would distort at 0 K, unless zero-point motion prevents it. Heat can make such a structure stable, which harmonic phonons can't show."]}, "run_times": {"this_property": ["Our DFT code, r²SCAN single point, 101 runs: from 13 s (12 atoms, 72 k-points) to 43 s (24 atoms, 36 k-points) on 4 vCPUs (AMD EPYC), summing to 53 min.", "Our DFT code, r²SCAN DFPT permittivity and Born charges with their ground state (12 atoms, 63 k-points, further k-points of its own for the field's response): 12 s on 16 vCPUs (AMD EPYC).", "phonopy, phonon spectrum and thermal properties from given force constants (12 atoms): 5 s on 4 vCPUs (AMD EPYC).", "phonopy, phonon density of states from given force constants (12 atoms): 3 s on 4 vCPUs (AMD EPYC).", "Together these used 3.6 vCPU-hours."]}}